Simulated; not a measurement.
{"formula": "BaInSn", "space_group": "P-6m2", "property": "electric field gradients and quadrupole couplings", "method": {"name": "r²SCAN", "program": "dft", "known_error": "In our tests on 74 crystals, 83 quadrupole couplings of various elements lay typically 10% from the measured ones, and within 25% four times in five, though small ones can be far off."}, "notes": ["The gradients are for atoms at rest. Vzz is the tensor's principal value of largest size. A coupling is the size of eQVzz/h, for the isotope's tabulated quadrupole moment Q (Stone, IAEA, INDC(NDS)-0833, 2021).", "Spin–orbit coupling is left out, which can move the gradients at and beside In and Sn. In our tests it moved some heavy elements' by next to nothing, and Bi's in Bi₂Se₃ by over half."], "caution": "Some of these results are doubtful; see the notes after them.", "values": {"sites": {"Ba": {"Vzz_1e21_V_per_m2": 3.33, "asymmetry": 0.0, "isotope": "137Ba", "quadrupole_coupling_size_MHz": 19.0, "highest_NQR_line_MHz": 9.5}, "In": {"Vzz_1e21_V_per_m2": -2.37, "asymmetry": 0.0, "Vzz_axis": "along c", "isotope": "115In", "quadrupole_coupling_size_MHz": 44.2, "highest_NQR_line_MHz": 7.37}, "Sn": {"Vzz_1e21_V_per_m2": -12.6, "asymmetry": 0.0}}}, "structure": {"cell": {"a": 4.891, "c": 5.133}, "sites": [["Ba", "1a", 0, 0, 0], ["In", "1d", "1/3", "2/3", 0.5], ["Sn", "1f", "2/3", "1/3", 0.5]], "relaxed_in": "r²SCAN", "starting_structure": "a guess, made by putting other elements into a known structure and scaling its cell"}, "ground_state": {"method": "r²SCAN", "program": "dft", "energy_above_hull_meV_per_atom": 57, "magnetic_order": "none"}, "notes_on_the_results": {"notes": ["By Löwdin's projections, In's p orbital along the axis of Vzz holds 0.84 electrons, and the two across it 0.68 each on average. These counts move charge from anions to cations, so they compare only between sites with like neighbours, and to about 0.03 electron. In our tests an imbalance of under 0.2 electron followed the gradient poorly.", "At Ba and Sn, a coarser mesh of k-points may change the gradient by up to a quarter, or by 0.04 × 10²¹ V/m² where it is small.", "The remaining notes are on the crystal's structure and ground state.", "The crystal lies 57 meV per atom above another structure of this formula, one from OQMD in space group P6_3/mmc."]}, "run_times": {"this_property": ["r²SCAN single point with electric field gradients (3 atoms, 11,638 k-points): 21 s on 16 vCPUs (Intel Xeon).", "r²SCAN single point with electric field gradients (3 atoms, 4,624 k-points): 44 s on 4 vCPUs (Intel Xeon).", "r²SCAN single point (3 atoms, 2,548 k-points): 35 s on 4 vCPUs (Intel Xeon).", "Together these used 11 vCPU-minutes."]}}